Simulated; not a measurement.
{"formula": "Zr3S", "space_group": "Cmcm", "property": "Bader charges", "method": {"name": "r²SCAN, with Bader's analysis of the density", "program": "our DFT code", "known_error": "In our tests on over 100 crystals, our DFT code's and VASP's mean charges of an element differed by 0.01 e in the median, and by about 0.3 e at most, in perchlorates, where our DFT code's match a calculation with all the electrons."}, "notes": ["Sites are numbered by element in the order of the structure's list, and are given only where an element's atoms differ by 0.05 e or more.", "A Bader charge is not an oxidation state: in a salt it's usually smaller, and in an alloy it also counts how the atoms share the space.", "Our own script averages the atoms' charges, and gives any maximum of the density on a bond between two like atoms of a non-metal or metalloid to those atoms.", "Electrons between the atoms, as in an electride, count as an atom's unless the density has a maximum there."], "caution": "The crystal's structure or ground state is in some doubt; see the notes after the results.", "values": {"mean_charges_e": {"Zr": 0.56, "S": -1.68}, "charges_of_unlike_sites_e": {"Zr1": 0.75, "Zr2": 0.47}, "mean_basin_volumes_Å3": {"Zr": 19.3, "S": 20.4}}, "structure": {"cell": {"a": 3.634, "b": 10.164, "c": 8.474}, "sites": [["Zr", "4c", 0, 0.057, 0.25], ["Zr", "8f", 0, 0.3603, 0.046], ["S", "4c", 0, 0.7702, 0.25]], "relaxed_in": "r²SCAN", "starting_structure": "a calculated one from the Alexandria database"}, "ground_state": {"method": "r²SCAN", "program": "our DFT code", "energy_above_hull_meV_per_atom": 28, "magnetic_order": "none"}, "notes_on_the_results": {"notes": ["The remaining notes are on the crystal's structure and ground state.", "Learned potentials relaxed some other structures of this formula and put them higher, and DFT didn't calculate them, so one may still be lower."]}, "run_times": {"this_property": ["Our DFT code, r²SCAN single point with Bader charges (8 atoms, 600 k-points): 35 s on 4 vCPUs (AMD EPYC)."]}}